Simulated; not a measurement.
{"formula": "Tl2PuBr2Cl4", "space_group": "C2/m", "property": "Bader charges", "method": {"name": "r²SCAN+U (U = 1 eV on Pu), with Bader's analysis of the density", "program": "our DFT code", "known_error": "In our tests on over 100 crystals, our DFT code's and VASP's mean charges of an element differed by 0.01 e in the median, and by about 0.3 e at most, in perchlorates, where our DFT code's match a calculation with all the electrons."}, "notes": ["A Bader charge is not an oxidation state: in a salt it's usually smaller, and in an alloy it also counts how the atoms share the space.", "Our own script averages the atoms' charges, and gives any maximum of the density on a bond between two like atoms of a non-metal or metalloid to those atoms.", "The values leave out spin–orbit coupling.", "The remaining notes are on the crystal's structure and ground state.", "r²SCAN+U can choose the wrong magnetic order, or give one to a crystal that really has none."], "caution": "The crystal's structure or ground state is in some doubt; see the notes after the results.", "values": {"mean_charges_e": {"Tl": 0.78, "Pu": 2.21, "Br": -0.59, "Cl": -0.65}, "mean_basin_volumes_Å3": {"Tl": 33.5, "Pu": 18.2, "Br": 38.2, "Cl": 32.6}}, "structure": {"cell": {"a": 13.439, "b": 7.194, "c": 7.561, "beta": 126.68}, "sites": [["Tl", "4i", 0.2355, 0, 0.7678], ["Pu", "2a", 0, 0, 0], ["Br", "4i", 0.2521, 0, 0.3362], ["Cl", "8j", 0.0458, 0.2471, 0.8057]], "relaxed_in": "r²SCAN+U (U = 1 eV on Pu)", "starting_structure": "a calculated one from the Alexandria database"}, "ground_state": {"method": "r²SCAN+U", "program": "our DFT code", "energy_above_hull_meV_per_atom": 39, "magnetic_order": "ferromagnetic", "kind_of_order_is_decided_in_this_method": false}, "notes_on_the_results": {"notes": ["The remaining notes are on the crystal's structure and ground state.", "The ground state's moments on plutonium are the spins alone, without the orbital moments that spin–orbit coupling brings. The real moments on plutonium, and their order, may be quite different, or they may vanish.", "The magnetic order is undecided, since the lowest states are too close to rank with confidence. The spins lie 7.2 Å or more apart and hardly couple, so they would be paramagnetic at all but the lowest temperatures.", "The gap depends on the order: in r²SCAN+U and on the same k-points, another state, with opposed spins and no net moment, has a gap that is 0.05 eV wider."]}, "run_times": {"this_property": ["Our DFT code, r²SCAN+U single point with Bader charges (9 atoms, 144 k-points, spin-polarised): 56 s on 16 vCPUs (Intel Xeon)."]}}